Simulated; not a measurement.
{"material": "amorphous Si₅₉H₂₉C₁₂ at 2.250 g/cm³", "nominal_atomic_percent": {"C": 12.0, "H": 29.0, "Si": 59.0}, "how_its_cells_were_made": "Learned potentials (NEPs) cooled 6 melts of about 124 atoms (starting temperature 2600 to 3200 K) at 6.2 to 28 K/ps, at the stated density. Of several coolings of each, the amorphous one of lowest energy was annealed by the learned potential PET-MAD. The amorphous ones were 6 from NEP89. VASP, in r²SCAN+rVV10 without spin, then relaxed each glass's atoms at 0 K. Springs hindered gas molecules from forming while it was hot. The density is an input. So fast a quench leaves far more dangling bonds than a real film has, and the composition may really crystallise or unmix.", "caution": "Some of these results are doubtful; see the notes after them.", "remarks": ["Some of these results are doubtful; see the notes after them."], "cell": "Number 3 of 6. One cell's values scatter about the glass's.", "atoms_in_the_cell": {"C": 15, "H": 36, "Si": 73}, "structure": {"method": "A learned potential's quench, last relaxed in r²SCAN+rVV10 by our DFT code.", "cubic_cell_side_angstrom": 11.871, "positions_angstrom": {"C": [[8.52, 9.16, 5.5], [4.57, 6.25, 5.01], [7.11, 9.19, 4.89], [3.61, 9.8, 4.53], [6.47, 10.53, 5.1], [6.82, 10.46, 7.6], [3.72, 0.4, 2.29], [3.28, 0.74, 5.3], [9.53, 9.66, 4.5], [5.2, 7.33, 1.68], [9.26, 0.06, 6.41], [6.01, 11.3, 3.92], [6.05, 0.66, 6.45], [8.64, 2.13, 3.38], [6.38, 11.12, 6.33]], "H": [[4.56, 7.84, 0.96], [4.95, 10.08, 1.31], [4.02, 9.02, 3.88], [9.07, 0.91, 7.06], [8.79, 0.3, 5.45], [6.18, 7.8, 1.61], [8.79, 8.14, 5.77], [10.33, 11.87, 6.24], [11.36, 10.06, 6.61], [4.78, 7.53, 2.66], [6.51, 8.38, 5.33], [8.83, 1.06, 3.29], [9.37, 9.62, 8.06], [4.64, 2.71, 1.07], [5.03, 6.99, 4.36], [5.74, 2.15, 3.08], [6.68, 1.12, 7.21], [6.17, 10.72, 3.01], [7.15, 8.98, 3.82], [6.26, 1.23, 5.54], [8.23, 10.52, 2.05], [6.75, 6.81, 3.26], [9.39, 9.12, 3.57], [8.11, 2.34, 4.3], [5.11, 5.3, 4.9], [4.05, 10.94, 7.04], [7.78, 4.7, 2.76], [11.28, 2.57, 0.17], [5.23, 4.67, 2.61], [10.56, 9.49, 4.83], [6.57, 0.36, 3.81], [4.5, 2.7, 6.73], [9.42, 10.72, 4.24], [9.59, 2.66, 3.37], [4.68, 6.6, 6.04], [8.04, 2.47, 2.54]], "Si": [[0.14, 1.61, 4.89], [3.0, 1.27, 8.78], [0.53, 6.19, 8.81], [5.3, 5.46, 1.35], [3.14, 3.51, 9.78], [10.78, 9.63, 9.82], [11.13, 0.86, 9.18], [11.3, 3.11, 8.63], [11.73, 3.45, 6.36], [1.36, 7.63, 5.53], [11.49, 5.58, 3.46], [8.99, 3.99, 11.78], [6.56, 10.39, 11.04], [1.85, 5.68, 2.59], [8.65, 9.34, 11.03], [0.9, 10.19, 10.92], [8.74, 1.66, 11.78], [10.51, 5.09, 1.31], [6.17, 3.72, 9.88], [2.39, 2.25, 4.62], [2.25, 8.71, 7.52], [7.49, 7.23, 10.88], [6.65, 0.68, 0.24], [5.89, 8.8, 7.87], [0.32, 0.54, 11.22], [3.69, 4.86, 11.65], [0.23, 3.83, 0.17], [10.83, 7.35, 9.97], [2.71, 6.81, 8.68], [5.17, 1.55, 1.84], [4.07, 9.58, 6.4], [8.17, 5.44, 5.78], [6.91, 11.56, 9.13], [2.13, 4.15, 5.98], [4.29, 1.21, 6.78], [3.5, 7.05, 10.8], [3.74, 10.9, 1.01], [9.49, 4.33, 9.48], [7.06, 3.5, 6.37], [11.42, 7.08, 0.31], [8.82, 0.98, 9.49], [1.88, 7.24, 0.71], [2.74, 6.01, 4.69], [10.47, 0.53, 0.92], [0.05, 0.66, 2.73], [2.19, 3.71, 1.29], [4.13, 11.54, 4.01], [5.83, 4.84, 7.86], [0.93, 4.21, 9.89], [8.83, 6.52, 9.11], [3.77, 0.09, 10.76], [1.87, 9.54, 1.04], [1.72, 9.74, 4.67], [7.18, 6.78, 7.47], [1.16, 0.11, 8.04], [10.47, 5.2, 5.55], [3.5, 4.79, 7.81], [10.82, 8.78, 1.79], [8.58, 10.28, 6.99], [1.58, 11.84, 5.78], [7.9, 5.95, 3.55], [11.45, 6.9, 6.79], [6.98, 5.06, 11.69], [9.82, 6.94, 2.65], [7.95, 2.97, 8.51], [11.7, 9.1, 7.7], [0.52, 10.2, 2.77], [9.35, 10.36, 1.08], [2.23, 1.59, 2.37], [5.63, 1.41, 10.12], [2.29, 1.85, 11.39], [2.51, 10.43, 9.26], [5.49, 8.36, 10.25]]}}, "density": {"method": "It's an input.", "g_per_cm3": 2.25}, "pressure": {"method": "The static pressure at that density, in r²SCAN+rVV10 by our DFT code.", "known_error": "It was within 1.5 GPa of VASP's in 19 films. It depends on the quench, and isn't a prediction of a deposited film's stress.", "gpa": 4.5}, "thermal_conductivity": {"method": "Calculated by the harmonic theory of Allen and Feldman, in r²SCAN+rVV10 without spin, by our plane-wave PAW DFT code. That relaxed the cell's atoms again at its volume, to 0.003 eV/Å, and found its force constants by perturbation theory, at 500 eV and the k-point (¼, ¼, ¼). They were interpolated to 4×4×4 wavevectors. The long-ranged forces of the Born charges are left out in this cell, and the levels there are smeared by 0.05 eV. A mode's diffusivity sums its couplings to the others by the heat flux, and we gave that sum's delta function a Gaussian's standard deviation of 1.2 meV, which is four spacings of the lower half of the modes. The modes have Bose–Einstein statistics, and the structure is frozen at every temperature. Anharmonicity, the long free paths of sound waves, any electrons' heat and a film's interfaces are left out.", "known_error": "It failed its check, and can read far too low. For 17 films of silicon nitride, silicon and carbon at room temperature, it gave a median 0.7 of the measured value, and 0.4 to 1.0 for eight in ten. It told them apart no better than one constant does. Hydrogenated silicon came out at a third of the measured value, and a bulk diamond-like carbon at under a tenth. Three carbon films read 0.8 to 1.5 at room temperature, and 0.4 to 0.9 at 100 K.", "cautions": ["Some of these results are doubtful; see the notes after them."], "at_300_k_w_per_m_k": 0.592, "along_x_y_and_z_at_300_k_w_per_m_k": [0.566, 0.617, 0.593], "by_temperature_w_per_m_k": {"100 K": 0.359, "150 K": 0.466, "200 K": 0.53, "250 K": 0.568, "300 K": 0.592, "400 K": 0.62, "500 K": 0.634, "600 K": 0.642}, "notes_on_the_results": {"cautions": ["In this cell, halving or doubling the Gaussian changes the value at 100 K by 10%.", "Its response to a field was very uneven, or off by over 10% by the program's estimate, so it was run again without the field."]}}, "notes_on_the_results": {"caution": ["Some or all of this glass's cells have partly unmixed, into domains about as wide as a cell. So the values can depend on the cell's size, and needn't be a uniform glass's."], "remarks": ["The cells together hold free molecules, which a real film might lose: 1 C3H8, 2 CH4."]}, "run_times": ["r²SCAN+rVV10 relaxation, perturbation theory with a field and Allen–Feldman sums in our DFT code (124 atoms): 1,540 s on 16 vCPUs (AMD EPYC).", "r²SCAN+rVV10 relaxation, perturbation theory and Allen–Feldman sums in our DFT code (124 atoms): 1,351 s on 16 vCPUs (AMD EPYC)."]}